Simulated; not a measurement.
{"formula": "Cu2InBS4", "space_group": "I-4", "property": "Seebeck coefficient against doping and temperature", "of": {"carriers": "holes"}, "method": {"name": "Boltzmann equation at a constant relaxation time, on HSE06's bands with spin–orbit coupling, as our own script fitted them to its levels and r²SCAN's", "program": "The DFT code and BoltzTraP2 26.3.1", "known_error": "In our only tests with gaps over 1 eV in r²SCAN, on three oxides and TiCoSb, whose gaps reach 2.2 eV, it fell short of all 14 measured coefficients, typically by a third."}, "notes": ["BoltzTraP2 interpolated the bands from 425 k-points that symmetry leaves distinct, and misses further points near the edges by about 4 meV.", "Each mass is that of one parabolic band with as many holes and the same conductivity or Seebeck coefficient.", "The values without an axis are for grains of all orientations side by side.", "While one sign of carrier conducts, the coefficient depends on how the relaxation time changes with energy, and not on its length. The second set of values has scattering in proportion to the density of states, which in doped crystals missed measurements by more, nearly always falling short, and sometimes had the wrong sign.", "Doping only moves the Fermi level in the static crystal's bands, which is crude at 10²¹ per cm³. Phonon drag and polarons are left out, and whether the crystal can be so doped or so heated isn't calculated.", "The remaining notes are on the crystal's structure and ground state.", "r²SCAN puts Cu's and Ag's filled d levels too high, so such a compound's gap is typically 0.6 to 1.1 eV too narrow, and can close."], "caution": "Some of these results are doubtful; see the notes after them.", "structure": {"cell": {"a": 5.22, "c": 10.256}, "sites": [["Cu", "2a", 0, 0, 0], ["Cu", "2c", 0, 0.5, 0.25], ["In", "2b", 0, 0, 0.5], ["B", "2d", 0, 0.5, 0.75], ["S", "8g", 0.2027, 0.2654, 0.8564]], "relaxed_in": "r²SCAN", "starting_structure": "a calculated one, made by putting other elements into a structure from the Materials Project or the Crystallography Open Database and relaxing it with the learned potential PET-OMat"}, "values": {"net_doping_per_cm3": [1e+18, 1e+19, 1e+20, 1e+21], "seebeck_coefficient_microvolt_per_K": {"300 K": [716, 517, 321, 137], "600 K": [787, 589, 391, 196], "900 K": [820, 622, 424, 226]}, "seebeck_coefficient_with_scattering_by_density_of_states_microvolt_per_K": {"300 K": [646, 449, 258, 96], "600 K": [747, 549, 352, 167], "900 K": [802, 603, 406, 215]}, "seebeck_coefficient_by_axis_microvolt_per_K": {"a": {"300 K": [718, 520, 323, 140], "600 K": [789, 591, 393, 197], "900 K": [821, 623, 424, 226]}, "c": {"300 K": [711, 513, 316, 132], "600 K": [783, 584, 386, 192], "900 K": [818, 620, 421, 224]}}, "conductivity_over_relaxation_time_1e18_per_ohm_m_s": {"300 K": [0.023, 0.23, 2.3, 22], "600 K": [0.019, 0.19, 1.9, 18], "900 K": [0.016, 0.16, 1.6, 15]}, "conductivity_over_relaxation_time_by_axis_1e18_per_ohm_m_s": {"a": {"300 K": [0.023, 0.23, 2.3, 22], "600 K": [0.019, 0.19, 1.9, 18], "900 K": [0.016, 0.16, 1.6, 16]}, "c": {"300 K": [0.024, 0.24, 2.3, 22], "600 K": [0.019, 0.19, 1.9, 17], "900 K": [0.016, 0.16, 1.6, 15]}}, "fermi_level_below_the_valence_band_top_eV": {"300 K": [-0.14, -0.08, -0.02, 0.06], "600 K": [-0.35, -0.23, -0.11, 0.02], "900 K": [-0.58, -0.4, -0.22, -0.03]}, "conductivity_mass_in_electron_masses": {"300 K": [1.2, 1.2, 1.2, 1.3], "600 K": [1.5, 1.5, 1.5, 1.6], "900 K": [1.7, 1.7, 1.7, 1.8]}, "seebeck_mass_in_electron_masses": {"300 K": [5.6, 5.6, 5.6, 5.4], "600 K": [4.9, 4.9, 4.8, 4.6], "900 K": [4.2, 4.2, 4.2, 4.0]}, "highest_power_factor_over_relaxation_time_1e10_W_per_m_K2_s": {"300 K": 41, "600 K": 69, "900 K": 78}, "doping_at_that_power_factor_per_cm3": {"300 K": 7e+20, "600 K": 1e+21, "900 K": 1e+21}, "seebeck_coefficient_at_that_power_factor_microvolt_per_K": {"300 K": 160, "600 K": 196, "900 K": 226}, "gap_of_these_bands_eV": 2.44}, "ground_state": {"method": "r²SCAN", "program": "dft", "energy_above_hull_meV_per_atom": 27, "magnetic_order": "none"}, "notes_on_the_results": {"notes": ["The bands are r²SCAN's, corrected by a fit to HSE06's own levels at 55 k-points. Near the edges the fit misses a point that is left out of it by about 6 meV, on average.", "The bands have a gap of 2.44 eV, against a gap of 1.55 eV in r²SCAN with spin–orbit coupling.", "Within 0.3 eV of their top, the valence bands have maxima at Γ (one valley, shared by 2 bands), at a point near k = (0.55, 0, 0) (4 valleys, in one spin–orbit branch, 0.02 eV lower), at Γ (one valley, 0.04 eV lower), at a point near k = (0.01, 0.55, 0.01) (4 valleys, in one spin–orbit branch, 0.05 eV lower) and further off at other points. Here k is in the reciprocal axes of the conventional cell. Valleys with a barrier of under 15 meV between them count as one. Where the coupling parts the spins, a valley that is named for a point may lie beside it.", "The highest power factor is sought among the dopings of 10¹⁷ to 10²¹ per cm³ that give the coefficient the carriers' own sign, and leave the Fermi level within 0.5 eV of the gap. At 600 and 900 K it is still rising at one of those limits."]}, "run_times": {"this_property": ["r²SCAN+SOC single point with band energies, 5 runs (8 atoms, 75 k-points): from 9 s (bands at 39 k-points) to 37 s (bands at 156 k-points) on 16 vCPUs (AMD EPYC), summing to 1.8 min.", "r²SCAN+SOC single point with band energies (8 atoms, 75 k-points, bands at 8 k-points): 14 s on 4 vCPUs (AMD EPYC).", "Gaussian-process model of a hybrid's correction to the bands, 3 runs: 2 to 3 s each on 4 vCPUs, summing to 7 s.", "HSE06+SOC single point with band energies, 2 runs (8 atoms, 32 k-points, light settings): 99 s (bands at 20 k-points) and 2.7 min (bands at 27 k-points) on 16 vCPUs (AMD EPYC).", "r²SCAN+SOC single point with band energies (8 atoms, 75 k-points, bands at 5 k-points): 13 s on 4 vCPUs (AMD EPYC).", "BoltzTraP2, band interpolation and Boltzmann transport (8 atoms, 12 bands, 425 irreducible k-points): 7 s on 4 vCPUs (Intel Xeon).", "BoltzTraP2, band interpolation and search for valleys (8 atoms, 12 bands, 425 irreducible k-points): 5 s on 4 vCPUs (Intel Xeon).", "Together these used 1.7 vCPU-hours."]}}